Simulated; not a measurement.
{"formula": "La0.75Sc0.25VO4", "space_group": "I4_1/amd", "property": "random alloy", "of": {"alloy": "La1-xScxVO4", "x": 0.25}, "method": {"name": "r²SCAN on a special quasirandom cell of 96 atoms, at 0 K and without the entropy of mixing; the gap is HSE06's without spin–orbit coupling, self-consistent on one k-point, plus what a dense mesh adds in the end members, and with degenerate band edges averaged", "program": "The DFT code, and icet 4.0 for the arrangement"}, "notes": ["In our tests two codes' mixing energies differed by up to 1.3 meV per atom, which here would be 0.04 eV in the interaction parameter.", "The cell holds only 4 Sc atoms, so it is a rough stand-in for a random alloy, above all for the bowing.", "The distances are means over each shared site's 8 nearest atoms.", "Our list of phases has no other structure of this formula, so none was compared."], "values": {"band_gap_eV": 4.37, "band_gap_with_spin_orbit_eV": 4.37, "gap_type": "direct", "valence_top_at": "Γ", "conduction_bottom_at": "Γ", "bowing_at_this_x_eV": 0.68, "end_members_gaps_in_this_structure_eV": {"LaVO4": 4.58, "ScVO4": 4.16}, "mixing_energy_meV_per_atom": 23.4, "interaction_parameter_eV_per_shared_site": 0.747, "formation_energy_eV_per_atom": -3.226, "density_g_per_cm3": 4.45, "volume_Å3_per_atom": 14.32, "volume_above_vegards_law_percent": 0.3, "mean_nearest_neighbour_distances_Å": {"La–O": 2.5, "Sc–O": 2.31}}, "structure": {"origin_choice": 2, "cell": {"a": 7.303, "c": 6.444}, "sites": [[{"La": 0.75, "Sc": 0.25}, "4a", 0, 0.75, 0.125], ["V", "4b", 0, 0.25, 0.375], ["O", "16h", 0, 0.0693, 0.2066]], "relaxed_in": "r²SCAN", "starting_structure": "one between the relaxed LaVO4 and ScVO4, both begun in the structure of LaVO4, which is a calculated one from the Materials Project"}, "ground_state": {"method": "r²SCAN", "program": "dft", "energy_above_hull_meV_per_atom": 23}, "notes_on_the_results": {"notes": ["The structure is the supercell's average, in LaVO4's symmetry, and the atoms lie up to 0.34 Å from its sites. A learned potential took the relaxation's first steps, and DFT finished it.", "The formation energy is relative to double hcp La, hcp Sc (ferromagnetic in r²SCAN, unlike the real metal; the moments lower it by about 40 meV per atom), bcc V and O₂ molecules.", "The LaVO₄ on the hull lies 10 meV per atom below a measured form, which is in space group P2_1/c (COD 2300278)."], "on_the_method": {"known_error": "In our tests on 35 oxides of early transition metals to which it gave over 4 eV, HSE06's gap was always wider than the measured one, mostly an edge of absorption, by 1.0 eV on average."}}, "run_times": {"this_property": ["r²SCAN single point, 6 runs (12 atoms): from 4 s (6×6×6 k-mesh) to 8 s (4×4×4 k-mesh) on 4 vCPUs (AMD EPYC), summing to 38 s.", "r²SCAN relaxation, 2 runs (12 atoms, 6 steps): 5 s (45 k-points) and 10 s (4×4×4 k-mesh) on 4 vCPUs (AMD EPYC).", "r²SCAN relaxation (96 atoms, 2×2×2 k-mesh, 5 steps): 84 s on 16 vCPUs (AMD EPYC).", "r²SCAN single point with band energies, 6 runs (12 atoms): from 5 s (45 k-points, bands at 22 k-points) to 9 s (4×4×4 k-mesh, bands at 50 k-points) on 4 vCPUs (AMD EPYC), summing to 38 s.", "r²SCAN single point with band energies (96 atoms, 1 k-point, bands at 2 k-points): 16 s on 16 vCPUs (AMD EPYC).", "The learned potential PET-OMat, first guess at the structure, which DFT may not use (12 atoms): 11 s on 4 vCPUs (AMD EPYC).", "The learned potential PET-MAD, relaxations of the shaken end members, with the choice of their supercell (96 atoms): 47 s on 4 vCPUs (Intel Xeon).", "HSE06 single point with band energies, 4 runs (12 atoms, bands at 2 k-points): from 11 s (3×3×3 k-mesh) to 19 s (2×2×2 k-mesh) on 16 vCPUs (AMD EPYC), summing to 63 s.", "icet and the learned potential PET-MAD, search for a special quasirandom structure, and its relaxation to start DFT from (96 atoms): 1.8 min on 4 vCPUs (Intel Xeon).", "r²SCAN+SOC single point with band energies, 2 runs (12 atoms, 2×2×2 k-mesh, bands at 2 k-points): 7 to 12 s each on 4 vCPUs (AMD EPYC).", "HSE06 single point with unfolded bands (96 atoms, 1 k-point, bands at 2 k-points): 13 min on 16 vCPUs (AMD EPYC).", "Together these used 4.4 vCPU-hours.", "Its runs, timed or not, include those on its pure end members."]}}